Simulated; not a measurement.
{"formula": "NaLiBe2F6", "space_group": "C2/c", "property": "refractive index and optical absorption", "method": {"name": "r²SCAN by independent particles, moved to HSE06's gap, without excitons, local fields, phonons or spin–orbit coupling", "program": "dft", "known_error": "In our tests on 54 crystals with direct gaps over 1.2 eV, it missed the refractive index measured below the gap by 3% on average, while Abbe numbers were about a quarter too high, and absorption near the edge was often only half the measured."}, "notes": ["The onsets rest on HSE06's gap, which is too narrow in such halides, and leave out excitons, which lower a real edge and so take back part of that error. In our tests on five, that gap lay from 1.5 eV under the measured edge of absorption to 0.3 above it.", "The remaining notes are on the crystal's structure and ground state.", "The gap of a halide in r²SCAN is typically 25 to 35% too narrow, by our tests."], "caution": "The crystal's structure or ground state is in some doubt; see the notes after the results.", "values": {"refractive_index_at_long_wavelengths": 1.32, "electronic_permittivity": 1.75, "refractive_index_at_589_nm": 1.33, "birefringence_at_long_wavelengths": 0.005, "birefringence_at_589_nm": 0.005, "abbe_number": 140, "onset_of_direct_absorption_at_1_per_μm_eV": 10.06, "onset_above_band_gap_eV": 0.08, "onset_of_direct_absorption_at_10_per_μm_eV": 10.81, "direct_absorption_at_589_nm_per_μm": 0, "efficiency_of_an_ideal_solar_cell_0.5_μm_thick_by_direct_absorption_percent": 0.0}, "structure": {"cell": {"a": 9.498, "b": 9.421, "c": 5.196, "beta": 109.8}, "sites": [["Na", "4e", 0, 0.1053, 0.25], ["Li", "4e", 0, 0.7666, 0.25], ["Be", "8f", 0.1955, 0.4178, 0.2044], ["F", "8f", 0.1157, 0.2782, 0.1052], ["F", "8f", 0.1317, 0.0943, 0.69], ["F", "8f", 0.1511, 0.4763, 0.4527]], "relaxed_in": "r²SCAN", "starting_structure": "a calculated one from the Alexandria database"}, "ground_state": {"method": "r²SCAN", "program": "dft", "energy_above_hull_meV_per_atom": 22, "magnetic_order": "none"}, "notes_on_the_results": {"notes": ["Every transition is moved up by 1.47 eV, which makes the least direct gap 10.01 eV, as in HSE06. The band gap in HSE06 is 9.98 eV, and without phonons nothing is absorbed between the two.", "The transition across r²SCAN's least direct gap, at Γ, is allowed: its Kane energy 2|p|²/m is 1.47 eV, as a mean over polarisations.", "Some polarisation reaches 1 per μm at 10.01 eV, and at 10.30 eV all of them do, a spread of 0.29 eV. The first polarisation lies at 26° from a and the last at 41° from c, 85° apart.", "Up to 17 eV, the mean ε₂, smoothed by 0.1 eV, has a peak of 1.1 at 15.3 eV.", "The remaining notes are on the crystal's structure and ground state.", "The crystal lies 22 meV per atom above another structure of this formula, one from our own calculations in space group C2/c too but with its atoms arranged differently."]}, "run_times": {"this_property": ["HSE06 single point with band energies (20 atoms, 24 k-points, bands at 4 k-points): 11 s on 16 vCPUs (Intel Xeon).", "r²SCAN single point with independent-particle optics (20 atoms, 75 k-points, 123 bands, k·p interpolation between the k-points): 56 s on 4 vCPUs (Intel Xeon).", "r²SCAN single point with independent-particle optics (20 atoms, 75 k-points, 1 k-point for the optics, 46 empty bands): 20 s on 4 vCPUs (Intel Xeon).", "Together these used 8.0 vCPU-minutes."]}}